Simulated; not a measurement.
{"material": "amorphous Ti₆₁Pb₃₉ oxide", "nominal_atomic_percent": {"O": 61.69, "Pb": 14.94, "Ti": 23.37}, "how_its_cells_were_made": "The learned potential PET-MAD-S 1.6 cooled 6 melts of about 100 atoms (starting temperature 3100 to 3900 K) at 69 to 85 K/ps, with its pressure corrected to DFT's, to 45% of their starting temperature, and then to 300 K in a few ps. VASP, in r²SCAN+rVV10 without spin, then relaxed each glass's atoms and volume at 0 K. Springs kept the hot anions from pairing. So fast a quench leaves more disorder than a real glass has, and the composition may really crystallise or unmix.", "cell": "Number 3 of 6. One cell's values scatter about the glass's.", "atoms_in_the_cell": {"O": 61, "Pb": 15, "Ti": 23}, "structure": {"method": "A learned potential's quench, last relaxed in r²SCAN+rVV10 by our DFT code.", "cubic_cell_side_angstrom": 11.329, "positions_angstrom": {"O": [[0.67, 1.74, 9.27], [4.41, 2.62, 8.05], [5.94, 9.52, 7.47], [7.68, 9.46, 2.22], [10.64, 1.62, 7.17], [6.42, 5.65, 0.12], [7.92, 6.72, 9.16], [3.08, 5.8, 10.95], [1.19, 7.09, 7.78], [4.66, 8.02, 0.8], [5.72, 1.54, 6.06], [8.68, 8.32, 6.73], [1.87, 4.18, 8.68], [0.2, 7.64, 5.39], [3.9, 3.67, 5.42], [6.01, 4.48, 8.73], [10.86, 4.35, 3.37], [4.84, 2.37, 10.68], [2.8, 6.34, 5.24], [5.02, 5.66, 3.38], [10.87, 10.27, 6.99], [8.82, 7.55, 0.36], [3.99, 7.93, 6.82], [4.15, 11.25, 7.33], [8.86, 3.42, 5.35], [10.38, 3.93, 8.58], [0.37, 3.94, 6.11], [8.88, 10.88, 8.24], [7.52, 11.0, 5.93], [1.9, 8.18, 10.41], [0.56, 10.44, 9.44], [2.21, 9.12, 4.97], [1.7, 7.79, 2.75], [2.15, 9.37, 7.66], [6.99, 3.05, 1.71], [11.0, 1.61, 4.15], [3.92, 1.99, 2.18], [0.86, 0.92, 0.68], [6.51, 8.83, 4.56], [0.21, 5.89, 10.55], [4.09, 9.45, 9.77], [7.55, 3.02, 10.25], [2.43, 4.69, 2.81], [10.45, 8.24, 2.52], [7.47, 0.53, 0.17], [0.48, 10.44, 3.57], [5.82, 11.31, 3.44], [1.15, 3.45, 0.13], [6.56, 0.84, 8.79], [4.87, 6.99, 9.32], [9.81, 2.83, 0.62], [10.04, 10.87, 1.76], [3.33, 0.96, 4.72], [8.34, 0.83, 3.48], [3.24, 10.48, 2.26], [9.34, 10.04, 4.54], [7.22, 9.44, 10.03], [2.16, 1.95, 7.09], [10.38, 8.06, 9.07], [9.77, 0.99, 10.04], [9.49, 9.83, 10.89]], "Pb": [[3.82, 4.97, 7.62], [2.94, 1.11, 9.23], [1.36, 11.25, 5.69], [8.69, 2.75, 7.56], [3.77, 8.46, 3.41], [5.48, 10.22, 0.17], [6.54, 6.93, 2.0], [1.56, 2.55, 2.44], [4.83, 3.88, 1.14], [0.5, 5.93, 1.99], [10.36, 6.55, 7.08], [7.0, 2.52, 4.09], [9.48, 4.96, 10.5], [6.48, 7.59, 6.4], [1.14, 10.07, 1.09]], "Ti": [[4.08, 9.45, 7.93], [10.73, 0.22, 8.51], [3.54, 5.08, 4.18], [3.69, 7.58, 10.65], [4.11, 0.5, 3.12], [10.58, 3.34, 4.75], [0.89, 8.64, 8.98], [6.34, 5.97, 9.71], [2.15, 7.8, 6.31], [9.12, 9.99, 6.47], [8.03, 2.28, 0.5], [1.61, 4.87, 10.38], [11.23, 1.97, 10.99], [8.77, 8.23, 10.02], [10.04, 0.13, 3.48], [9.28, 9.17, 1.43], [0.57, 3.07, 7.7], [3.9, 2.01, 6.23], [0.47, 8.6, 3.87], [6.13, 0.06, 7.15], [8.27, 11.03, 10.06], [5.89, 2.62, 9.32], [7.31, 10.3, 3.97]]}}, "density": {"method": "The volume that VASP's r²SCAN+rVV10 gave after the learned potential's quench.", "known_error": "It was 4% from the measured density (root mean square) in 45 oxide glasses and dense films.", "g_per_cm3": 5.92}, "thermal_conductivity": {"method": "Calculated by the harmonic theory of Allen and Feldman, in r²SCAN+rVV10 without spin, by our plane-wave PAW DFT code. That relaxed the cell's atoms again at its volume, to 0.003 eV/Å, and found its force constants by perturbation theory, at 500 eV and Γ. They were interpolated to 4×4×4 wavevectors, with the long-ranged forces of the Born charges. A mode's diffusivity sums its couplings to the others by the heat flux, and we gave that sum's delta function a Gaussian's standard deviation of 0.97 meV, which is four spacings of the lower half of the modes. The modes have Bose–Einstein statistics, and the structure is frozen at every temperature. Anharmonicity, the long free paths of sound waves, any electrons' heat and a film's interfaces are left out.", "known_error": "It usually reads low, and it failed its check on films. For about 55 bulk oxide glasses at room temperature, it gave a median 0.8 of the measured value, and 0.65 to 1.1 for eight in ten. About a quarter of those were measured as diffusivities, which we multiplied by our own heat capacities. For 19 oxide and nitride films the median was 0.8 too, but that range was 0.5 to 1.6, and it predicted the changes between one laboratory's films no better than assuming none. In–Zn and In–Ga–Zn oxides read 0.45 to 0.75, and no oxide of Hf or Zr could be checked. Other temperatures are nearly unchecked, and the cold values can be much lower still, as Si₃N₄'s was at 100 K.", "at_300_k_w_per_m_k": 0.668, "along_x_y_and_z_at_300_k_w_per_m_k": [0.736, 0.626, 0.642], "by_temperature_w_per_m_k": {"100 K": 0.333, "150 K": 0.463, "200 K": 0.555, "250 K": 0.621, "300 K": 0.668, "400 K": 0.728, "500 K": 0.762, "600 K": 0.782}, "notes_on_the_results": {"cautions": ["It had an imaginary mode of 2.6 cm⁻¹ at Γ, and was pushed along that and relaxed again."]}}, "dielectric_response": {"method": "Perturbation theory in r²SCAN+rVV10 by our DFT code, on a shifted 2×2×2 mesh, with the ions' part from the harmonic modes at Γ. One soft mode can dominate that part in a cell.", "known_error": "These weren't themselves checked against measurements. In 356 oxide cells both constants were a median 2% above those of a method in VASP, whose static constant erred by about 25% against measured oxides. That one was 1.6 to 1.8 times too high for five of nine films with much La or Zr, and only 0.4 to 0.6 of the four highest measured constants, those of Nb₂O₅, SrTa₂O₆, LaLuO₃ and a bismuth borate.", "electronic_dielectric_constant": 5.02, "static_dielectric_constant": 24.3, "mean_born_charges_e": {"O": -2.59, "Pb": 3.28, "Ti": 4.74}}, "run_times": ["r²SCAN+rVV10 relaxation, perturbation theory with a field and Allen–Feldman sums in our DFT code (99 atoms): 1,399 s on 16 vCPUs (AMD EPYC)."]}